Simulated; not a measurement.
{"formula": "AcSc(PO4)2", "space_group": "P-3m1", "property": "spin–orbit splittings at the band edges", "method": {"name": "r²SCAN with spin–orbit coupling", "program": "dft", "known_error": "In our tests on 11 semiconductors with no atom heavier than tellurium, r²SCAN's split-off energies were typically 5% under the measured ones (in Carrier and Wei, arXiv:cond-mat/0403409), while its gaps are usually too narrow, and its spin splittings have had only one test against measurement (Sakano et al., arXiv:1205.3005)."}, "notes": ["The bands, and so the gap, were made self-consistent with spin–orbit coupling, with no atom moved.", "The crystal has an inversion, which with time reversal keeps every level twofold, so no band's spins are split.", "The remaining notes are on the crystal's structure and ground state.", "The gap in r²SCAN is typically 20 to 30% too narrow, by our tests."], "values": {"r²SCAN_gap_without_the_coupling_eV": 4.72, "r²SCAN_gap_with_the_coupling_eV": 4.72, "valence_top_at": "Γ", "conduction_bottom_at": "Γ", "valence_spin_splitting_meV": 0, "valence_spin_splitting_coefficient_α_eV_Å": 0, "conduction_spin_splitting_meV": 0, "conduction_spin_splitting_coefficient_α_eV_Å": 0}, "structure": {"cell": {"a": 5.199, "c": 7.126}, "sites": [["Sc", "1a", 0, 0, 0], ["Ac", "1b", 0, 0, 0.5], ["P", "2d", "1/3", "2/3", 0.2633], ["O", "2d", "1/3", "2/3", 0.4781], ["O", "6i", 0.1722, 0.8278, 0.1932]], "relaxed_in": "r²SCAN", "starting_structure": "a calculated one from the Alexandria database"}, "ground_state": {"method": "r²SCAN", "program": "dft", "energy_above_hull_meV_per_atom": 41, "magnetic_order": "none"}, "notes_on_the_results": {"notes": ["Without the coupling, neither edge is a threefold level that lies clear of the other bands, so no split-off energy is given."]}, "run_times": {"this_property": ["r²SCAN+SOC single point with band energies (12 atoms, 72 k-points, with a search for the band edges over many further k-points): 75 s on 16 vCPUs (Intel Xeon)."]}}